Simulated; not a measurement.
{"formula": "KAs4O6Cl", "space_group": "P6/mmm", "property": "lattice thermal conductivity", "of": {"temperature_K": 600}, "method": {"name": "the phonons' Boltzmann equation with three-phonon, four-phonon and isotope scattering, and wave-like tunnelling between branches, on forces from r²SCAN+rVV10", "program": "The DFT code, phono3py 4.13 and FourPhonon 1.3, with our own scripts for the force constants", "known_error": "In our tests near 300 K, some in PBEsol, crystals that were too anharmonic for this method or had imaginary modes came out at 0.3 to 4 times the measured value."}, "notes": ["Wavevectors q are in the reciprocal axes of the conventional cell.", "The remaining notes are on the crystal's structure and ground state.", "The gap in r²SCAN+rVV10 is typically 20 to 30% too narrow, by our tests."], "caution": "Some of these results are doubtful; see the notes after them.", "values": {"conductivity_W_per_m_K": null}, "structure": {"cell": {"a": 5.237, "c": 8.738}, "sites": [["K", "1a", 0, 0, 0], ["As", "4h", "1/3", "2/3", 0.2933], ["O", "6i", 0.5, 0, 0.1814], ["Cl", "1b", 0, 0, 0.5]], "relaxed_in": "r²SCAN+rVV10", "starting_structure": "a measured one from the Crystallography Open Database"}, "ground_state": {"method": "r²SCAN+rVV10", "program": "dft", "energy_above_hull_meV_per_atom": 0, "magnetic_order": "none"}, "notes_on_the_results": {"notes": ["The conductivity isn't settled, since at 600 K the calculated widths of its phonons are on average 22.7% of their frequencies, counting none as over 100%, and we trust this perturbation theory only up to 8%. Without four-phonon scattering, whose calculated rates are unsure once they are so high, the mean width would be 11.7%. The fitted force constants give no imaginary phonon.", "Much of the heat would pass by tunnelling between modes, which this method overestimates in a crystal of weakly bound layers, chains or molecules. The solution itself came to 1.28 W/(m K), as a mean over directions. That and the figures below may be far off, and count as no values. In our tests, crystals that were too anharmonic mostly came out at 0.4 to 0.9 times their measured conductivities, but CuI at 4 times. The force constants were fitted to the forces in 62 randomly displaced supercells, with Born charges found by perturbation theory with r²SCAN.", "By direction, the solution came to 1.75 W/(m K) in the plane of a and b, and 0.34 along c. The lowest isn't settled, since much of it is tunnelling between modes, which this method overestimates across weakly bound layers or chains.", "The heat capacity is 2.23 MJ/(m³ K). In displacements as large as classical thermal motion's, the cubic forces are 21% of the harmonic ones. The strongest bonds set that figure, which says little of a loosely held atom. Over all the modes, most of which carry little heat, the phonons' widths are on average 22.7% of their frequencies, and would be 11.7% without four-phonon scattering. Four-phonon collisions make 36% of the scattering of those that carry the heat.", "Half of the heat is carried by phonons below 145 cm⁻¹, and nine tenths below 561, in a spectrum that reaches 815 and whose widest gap runs from 332 to 537. Half is carried by free paths of over 0.93 nm, in modes that hold 9.1% of the heat capacity. Half is carried by phonons that are faster than 3.8 km/s, and half by those that live longer than 0.23 ps. These medians follow whichever modes still carry the heat, so more scattering can raise them.", "By frequency, in steps of 100 cm⁻¹ from zero, the shares of the heat are 36, 33, 20, 1, 0, 2 and 4%, with 4% above 700. By branch, counted from the lowest at each wavevector, the first 6 carry 4, 8, 8, 6, 2 and 3%, and the other 30 together 69%.", "These are the 8 modes with the largest shares of the heat on this mesh of 847 wavevectors, each with its number of equivalent wavevectors, its frequency, speed and lifetime, and their joint share: branch 4 at q = (1/11, 0, 0), ×6, 43 cm⁻¹, 6.0 km/s, 1.0 ps, 1.3%; branch 1 at q = (1/11, 0, 1/7), ×12, 21 cm⁻¹, 2.8 km/s, 2.7 ps, 1.3%; branch 1 at q = (1/11, 0, 0), ×6, 11 cm⁻¹, 1.7 km/s, 10 ps, 1.1%; branch 4 at q = (4/11, 1/11, 1/7), ×24, 55 cm⁻¹, 5.9 km/s, 0.35 ps, 1.0%; branch 4 at q = (3/11, 1/11, 1/7), ×24, 55 cm⁻¹, 5.5 km/s, 0.38 ps, 1.0%; branch 3 at q = (4/11, 1/11, 2/7), ×24, 55 cm⁻¹, 5.9 km/s, 0.32 ps, 1.0%; branch 2 at q = (4/11, 1/11, 2/7), ×24, 52 cm⁻¹, 6.0 km/s, 0.27 ps, 0.8%; branch 2 at q = (1/11, 1/11, 1/7), ×12, 42 cm⁻¹, 3.4 km/s, 1.5 ps, 0.8%. The modes nearest Γ also stand for the longer waves that the mesh misses, so their shares, and those of the lowest frequencies, depend on the mesh. The four-phonon rates are sampled at random, so the lifetime and share of a mode that is scattered mostly that way can be far off.", "It would be 48% higher without four-phonon scattering, the same with one isotope of each element, and 2% lower by relaxation times, which treat every collision as resisting the flow. Tunnelling between modes gives 41% of it, or 0.53 W/(m K), which is left out of the shares of the heat above. In grains of 100 nm, whose walls scatter every phonon, it is 1.27 W/(m K), or 99% as much. Of the heat in those grains, tunnelling aside, half is carried below 146 cm⁻¹ and nine tenths below 564, and the lowest three branches carry 19%. Tunnelling isn't calculated again for the mean values without four-phonon scattering, with one isotope of each element and in grains, but is held at 0.53 W/(m K).", "By the fitted force constants, the lowest optical mode at Γ is 26 cm⁻¹, moving the atoms mostly perpendicular to c, with 77% of its kinetic energy on As and 23% on O; and the lowest mode of the waves that double the cell, at A, is 17 cm⁻¹, moving the atoms mostly perpendicular to c, with 69% of its kinetic energy on As and 21% on O. Under 40 cm⁻¹ the fit can be off by tens of cm⁻¹, and can hide a weak instability.", "At 600 K its phonons are strongly damped. Heat then also shifts their frequencies, which is left out, and can change the value by a third or more.", "In its harmonic spectrum, by frozen waves, a mode at Γ or on the zone's boundary is too soft, beside the calculation's noise, to be sure of its frequency or that it's real."]}, "run_times": {"this_property": ["Drawing of randomly displaced supercells: 1 s on 4 vCPUs (Intel Xeon).", "r²SCAN+rVV10 single point, 52 runs: from 7 s (48 atoms, 6 k-points) to 18 s (60 atoms, 2×2×2 k-mesh) on 16 vCPUs (AMD EPYC), summing to 11 min.", "r²SCAN+rVV10 single point, 14 runs (36 atoms): from 17 s to 21 s (both of those: 2×2×2 k-mesh) on 4 vCPUs (AMD EPYC), summing to 4.2 min.", "r²SCAN DFPT permittivity and Born charges with their ground state (12 atoms, 75 k-points, further k-points of its own for the field's response): 8 s on 16 vCPUs (AMD EPYC).", "phono3py and FourPhonon, phonon Boltzmann transport with three-phonon scattering and randomly sampled four-phonon processes, after a fit of force constants to given forces (12 atoms, 847 three-phonon q-points): 3.7 min on 16 vCPUs (Intel Xeon).", "Together these used 4.2 vCPU-hours."]}}